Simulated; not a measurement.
{"formula": "CuAuBe4", "space_group": "F-43m", "property": "Mössbauer parameters", "of": {"nucleus": "197Au"}, "method": {"name": "r²SCAN", "program": "dft", "known_error": "In our tests on ten salts, and no alloy, its splittings missed the measured ones by 0.4 mm/s on average, and by as much where they were small."}, "notes": ["The parameters are for atoms at rest. They are calculated with harder PAW data than usual. Velocities are for the γ ray of 77.3 keV.", "The values leave out spin–orbit coupling."], "values": {"sites": {"Au": {"isomer_shift_mm_per_s": null, "quadrupole_splitting_mm_per_s": 0}}}, "structure": {"cell": {"a": 6.174}, "sites": [["Cu", "4a", 0, 0, 0], ["Au", "4c", 0.25, 0.25, 0.25], ["Be", "16e", 0.6254, 0.6254, 0.6254]], "relaxed_in": "r²SCAN", "starting_structure": "a calculated one from the Alexandria database"}, "ground_state": {"method": "r²SCAN", "program": "dft", "energy_above_hull_meV_per_atom": 0, "magnetic_order": "none"}, "notes_on_the_results": {"notes": ["At Au the isomer shift comes out as +2.30 mm/s.", "By Löwdin's projections, Au's d orbitals hold 9.40 electrons. These counts move charge from anions to cations, so they compare only between sites with like neighbours, and to about 0.03 electron.", "The isomer shift is against a source in Pt, from the density at the nucleus by a straight line that is fitted to the measured shifts of 12 sites. It misses those by nearly a fifth of their range, so the shift isn't given as a value."]}, "run_times": {"this_property": ["r²SCAN single point with electric field gradients, 2 runs (6 atoms, 800 eV cutoff): 29 s (15×15×15 k-mesh) and 53 s (19×19×19 k-mesh) on 4 vCPUs (Intel Xeon).", "r²SCAN single point (6 atoms, 11×11×11 k-mesh): 7 s on 4 vCPUs (Intel Xeon).", "Together these used 5.9 vCPU-minutes."]}}